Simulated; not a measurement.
{"formula": "BiIrS", "space_group": "P2_13", "property": "refractive index and optical absorption", "method": {"name": "r²SCAN by independent particles, moved to HSE06's gap, without excitons, local fields, phonons or spin–orbit coupling", "program": "dft", "known_error": "In our tests on 54 crystals with direct gaps over 1.2 eV, it missed the refractive index measured below the gap by 3% on average, while Abbe numbers were about a quarter too high, and absorption near the edge was often only half the measured."}, "notes": ["If p, d or f levels of Bi and Ir form a band edge, spin–orbit coupling mixes them, which can brighten a weak or forbidden transition, though not one that parity forbids.", "The onsets share the error of HSE06's gap. In our tests on nine compounds of Pd, Pt or Ir without moments, none an oxide, fluoride or chloride, HSE06 missed the measured gap by 0.3 eV on average, either way.", "Coordinates of k are in the reciprocal axes of the conventional cell.", "The remaining notes are on the crystal's structure and ground state.", "Without spin–orbit coupling, the gap in r²SCAN of a compound of Pb, Bi or Po can be far wider than the real one, as it is in PbTe and Bi₂Te₃.", "With spin–orbit coupling a gap in r²SCAN is usually too narrow, so it needn't be nearer the real one than the gap without."], "caution": "Some of these results are doubtful; see the notes after them.", "structure": {"cell": {"a": 6.185}, "sites": [["Bi", "4a", 0.3713, 0.3713, 0.3713], ["Ir", "4a", 0.0217, 0.0217, 0.0217], ["S", "4a", 0.6176, 0.6176, 0.6176]], "relaxed_in": "r²SCAN", "starting_structure": "a calculated one from the Materials Project"}, "values": {"refractive_index_at_long_wavelengths": 4.14, "electronic_permittivity": 17.2, "refractive_index_at_589_nm": 6.05, "abbe_number": null, "onset_of_direct_absorption_at_1_per_μm_eV": 1.76, "onset_above_band_gap_eV": 0.36, "onset_of_direct_absorption_at_10_per_μm_eV": 1.85, "direct_absorption_at_589_nm_per_μm": 15, "efficiency_of_an_ideal_solar_cell_0.5_μm_thick_by_direct_absorption_percent": 20.8}, "ground_state": {"method": "r²SCAN", "program": "dft", "energy_above_hull_meV_per_atom": 0, "magnetic_order": "none"}, "notes_on_the_results": {"notes": ["Every transition is moved up by 0.43 eV, which makes the least direct gap 1.76 eV, as in HSE06. The band gap in HSE06 is 1.41 eV, and without phonons nothing is absorbed between the two.", "The transition across r²SCAN's least direct gap, at a point near k = (0.32, 0.02, 0.26), is weak: its Kane energy 2|p|²/m is 0.46 eV, as a mean over polarisations. The first transition at that point whose mean Kane energy is 1 eV or more lies 0.58 eV higher. But absorption is strong just above that gap, so the transition across the least direct gap doesn't describe the edge.", "Up to 9 eV, the mean ε₂, smoothed, has a peak of 30 at 2.4 eV.", "Light of 589 nm lies above the direct gap, so the index there is the real part of a complex one, which we haven't tested and which can change fast with the wavelength. The index doesn't rise from 656 nm to 486, where it is 5.40 and 4.79, so it has no Abbe number.", "Sunlight (AM1.5G) offers 32.6 mA/cm² above the band gap of 1.41 eV, of which a film 500 nm thick on a mirror, with no reflection at its front, absorbs 20.6. With only the radiative loss of a perfect absorber with that gap, a film's efficiency would be 20.8%. That counts only direct absorption. With so indirect a gap a real film also absorbs with a phonon's help, as silicon does, and could be far more efficient.", "Spin–orbit coupling, which is left out, narrows the least direct gap by 0.22 eV, and may move the onsets by as much."]}, "run_times": {"this_property": ["HSE06 single point with band energies (12 atoms, 54 k-points, bands at 4 k-points): 65 s on 16 vCPUs (AMD EPYC).", "r²SCAN single point with independent-particle optics, 2 runs (12 atoms, 5×5×5 k-mesh): 21 s (1 k-point for the optics, 38 empty bands) and 4.3 min (67 empty bands) on 4 vCPUs (Intel Xeon).", "Together these used 36 vCPU-minutes."]}}